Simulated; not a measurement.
{"formula": "CoNi2Pt", "space_group": "Pmm2", "property": "relaxed structure and formation energy", "method": {"name": "r²SCAN", "program": "dft", "known_error": "On magnetic metals in our tests, it missed measured formation enthalpies by 0.08 eV per atom and volumes by 2% on average. Its competing phases and elements may have used any of our builds. Put on one zero, their energies agreed within 0.13 meV per atom in nine of ten, but about one magnetic run in fifty ended in another state."}, "notes": ["A learned potential took the relaxation's first steps, and DFT finished it. No distortion of lower symmetry was looked for, except any that an order of spins or orbitals brings, so the crystal may be unstable against one.", "The values with spin–orbit coupling rest on a further run, with no atom moved and the spins started along c. All the others leave it out.", "The hull is built from a list of measured and predicted phases of these elements, in the same method. Most of those were relaxed by a learned potential and then loosely by DFT, which in a few left the potential's cell as it was.", "In our tests the cohesive energies of 22 transition metals missed by 0.4 eV per atom on average, and a compound carries its elements' errors in proportion.", "The states at the Fermi level are averaged over about 0.1 eV.", "A label such as Ni1 counts that element's sites, in the structure's order.", "The formation energy is relative to ferromagnetic fcc Co (lower in r²SCAN than its usual form), ferromagnetic fcc Ni and fcc Pt.", "r²SCAN puts the magnetic metals Cr, Fe and Co too low in energy beside many of their compounds, so one that has been made can seem unstable, most of all where that element is among its competing phases. In our tests, the formation energies of CoSb, Co₂P, Zr₂Co, HfCo₂, FeGe, FeSi and Cr₃Si lay about 0.1 to 0.2 eV per atom above measured ones, but those of Pt's alloys with Cr or Fe (CrPt₃, FePt, FePt₃ and Fe₃Pt) lay about as far below.", "r²SCAN can give a metal moments that are too large, or that the real one lacks, and can choose the wrong order."], "caution": "Some of these results are doubtful; see the notes after them.", "structure": {"cell": {"a": 2.602, "b": 3.587, "c": 5.133}, "sites": [["Co", "1a", 0, 0, 0], ["Ni", "1a", 0, 0, 0.4663], ["Ni", "1d", 0.5, 0.5, 0.2338], ["Pt", "1d", 0.5, 0.5, 0.7339]], "relaxed_in": "r²SCAN", "before_relaxation": {"source": "a calculated one from the Alexandria database", "space_group": "Pmm2", "cell": {"a": 2.62, "b": 3.616, "c": 5.181}, "sites": [["Co", "1a", 0, 0, 0], ["Ni", "1a", 0, 0, 0.4683], ["Ni", "1d", 0.5, 0.5, 0.2334], ["Pt", "1d", 0.5, 0.5, 0.7358]]}}, "values": {"formation_energy_eV_per_atom": -0.061, "energy_above_hull_meV_per_atom": 42, "cohesive_energy_eV_per_atom": 4.99, "band_gap_eV": 0.0, "states_at_fermi_level_per_eV_per_atom": 1.04, "unenhanced_sommerfeld_coefficient_mJ_per_K2_per_mol_of_atoms": 2.44, "density_g_per_cm3": 12.87, "volume_Å3_per_atom": 11.98, "magnetic_order": "ferromagnetic", "kind_of_order_is_decided_in_this_method": true, "net_moment_μB_per_formula_unit": 3.9, "formation_energy_with_spin_orbit_eV_per_atom": -0.058, "band_gap_with_spin_orbit_eV": 0.0, "states_at_fermi_level_with_spin_orbit_per_eV_per_atom": 1.03, "dimensions_of_bonding": 3, "is_polar": true, "nearest_neighbours_Å": {"Co–Ni": 2.39, "Ni–Ni": 2.52, "Ni–Pt": 2.57}, "neighbours": {"Co": "6 Ni (1 at 2.39, 4 at 2.52 and 1 at 2.74 Å), 2 Co at 2.60 Å and 4 Pt at 2.60 Å [cuboctahedron]", "Ni1": "2 Co at 2.39 and 2.74 Å, 6 Ni (4 at 2.52 and 2 at 2.60 Å) and 4 Pt at 2.61 Å [cuboctahedron]", "Ni2": "6 Ni (4 at 2.52 and 2 at 2.60 Å), 4 Co at 2.52 Å and 2 Pt at 2.57 Å [cuboctahedron]", "Pt": "6 Ni (2 at 2.57 and 4 at 2.61 Å), 2 Pt at 2.60 Å and 4 Co at 2.60 Å [cuboctahedron]"}, "lowest_mixture_of_other_formulas": [{"formula": "Ni3Pt", "space_group": "Pm-3m", "share_of_atoms": 0.5, "formation_energy_eV_per_atom": -0.09, "structure_is_from": "the Materials Project"}, {"formula": "Co2NiPt", "space_group": "Cmcm", "share_of_atoms": 0.5, "formation_energy_eV_per_atom": -0.117, "structure_is_from": "our own calculations"}], "energy_above_that_mixture_meV_per_atom": 42}, "notes_on_the_results": {"notes": ["Another structure of this formula, one from Alexandria in space group I-4m2, lies 24 meV per atom below the crystal. That structure has a formation energy of −0.085 eV per atom and 12.0 Å³ per atom, and is listed with 4 atoms in its primitive cell. On its own mesh of k-points, that structure's gap is zero in r²SCAN."]}, "run_times": {"relaxation_and_ground_state": ["The learned potential PET-OMat, first guess at the structure, which DFT may not use (4 atoms): 9 s on 4 vCPUs (AMD EPYC).", "r²SCAN single point, 23 runs: from 10 s (4 atoms, 630 k-points, light settings) to 1.7 min (8 atoms, 352 k-points, spin-polarised, light settings) on 4 vCPUs (Intel Xeon), summing to 14 min.", "r²SCAN single point (8 atoms, 896 k-points, spin-polarised): 34 s on 16 vCPUs (Intel Xeon).", "r²SCAN relaxation, 4 runs (spin-polarised): from 15 s (4 atoms, 800 k-points, 5 steps) to 68 s (4 atoms, 4,212 k-points, 6 steps) on 16 vCPUs (Intel Xeon), summing to 2.7 min.", "r²SCAN single point, 3 runs (8 atoms, spin-polarised, light settings): from 1.8 min to 11 min (both of those: 384 k-points) on 4 vCPUs (Intel Xeon), summing to 16 min.", "r²SCAN single point with band energies (4 atoms, 4,212 k-points, bands at 695 k-points, spin-polarised): 44 s on 16 vCPUs (Intel Xeon).", "r²SCAN single point with density of states (4 atoms, 2,916 k-points, spin-polarised): 18 s on 16 vCPUs (AMD EPYC).", "r²SCAN+SOC single point with density of states (4 atoms, 2,916 k-points): 48 s on 16 vCPUs (AMD EPYC).", "Together these used 3.3 vCPU-hours."]}}